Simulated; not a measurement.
{"formula": "TiO2", "space_group": "I4_1/amd", "property": "point defect", "of": {"defect": "Al on Ti's site"}, "method": {"name": "r²SCAN supercell at one k-point, searched from several starting structures in PBEsol, relaxed in VASP, given its energies by single points in our DFT code, corrected for its size, and set against HSE06's band edges, with VASP's changes of energy in a larger supercell of 144 atoms", "program": "VASP 6.6.1 for the supercells' structures, with our DFT code for their energies, our DFT code for the band edges and the permittivity, and pydefect 0.10.1 for the correction", "known_error": "Twenty-four acceptors' levels were 0.26 eV from measured ones on average, and mostly too deep; formation energies were 0.5 eV off for Schottky and Frenkel pairs, nearly all in halides, and a like calculation of neutral oxygen vacancies was 0.8 eV off; those tests had no larger supercell, with which 21 acceptors' error fell from 0.22 to 0.16 eV. All those tests but the oxygen vacancies' had VASP's energies for the supercells, and not our DFT code's. The cells weren't relaxed again in our DFT code, which would usually change the energies only slightly."}, "notes": ["Charges from +3 to −1 were calculated, in a supercell of 72 atoms whose images lie 9.6 Å apart. There, at one mean-value k-point, away from Γ, VASP relaxed 19 defect structures with PBEsol, and then, with r²SCAN, the best at each charge that the defect held. A relaxation stops, often at its first step in the second functional, once it is predicted to gain under 4 meV more in the first or 8 meV in the second, and that gain is counted. One that runs out of steps may have up to 50 meV left. The size correction (after Kumagai and Oba) uses a static permittivity of 27 to 57 by axis.", "The remaining notes are on the crystal's structure and ground state.", "The gap in r²SCAN is typically 20 to 30% too narrow, by our tests."], "caution": "Some of these results are doubtful; see the notes after them.", "values": {"host_band_gap_eV": 3.64, "stable_charges": null, "transition_levels": [{"charges": "+3/+2", "above_valence_band_eV": 0.28, "below_conduction_band_eV": 3.36}, {"charges": "+2/+1", "above_valence_band_eV": null, "below_conduction_band_eV": null}, {"charges": "+1/-1", "above_valence_band_eV": null, "below_conduction_band_eV": null}], "formation_energy_with_fermi_level_at_valence_band_top_eV": {"+3": -0.47, "+2": -0.2, "+1": null, "-1": 2.75}, "formation_energy_with_fermi_level_in_mid_gap_eV": 0.93, "growth_for_these_energies": {"favours_the_defect": "most", "chemical_potentials_from_elements_at_0_K_eV": {"Al": -6.62, "Ti": -7.78}, "in_equilibrium_with": ["O₂ gas at 1000 K and 1 bar", "solid Al₂O₃ from the Materials Project"]}, "unpaired_electrons": {"+3": 0, "+2": 1, "+1": 0, "-1": 0}}, "structure": {"origin_choice": 2, "cell": {"a": 3.778, "c": 9.583}, "sites": [["Ti", "4a", 0, 0.75, 0.125], ["O", "8e", 0, 0.25, 0.0823]], "relaxed_in": "r²SCAN", "starting_structure": "a measured one from the Crystallography Open Database"}, "ground_state": {"method": "r²SCAN", "program": "our DFT code", "energy_above_hull_meV_per_atom": 0, "magnetic_order": "none"}, "notes_on_the_results": {"notes": ["Aligned by the mean electrostatic potential, HSE06's valence-band top lies 0.63 eV below r²SCAN's, and its conduction-band bottom 0.49 eV above r²SCAN's, whose gap is 2.51 eV with the supercell's settings. Unless it is said below, a deep level stays put while those edges move, so its depth changes by that edge's shift.", "The formation energies and levels are from single points in our DFT code with r²SCAN, at the same k-point, on the structures that VASP relaxed: the perfect cell's and the defect's at charges of +3, +2, +1, 0 and −1, and also as the trapped hole distorts it. The elements' energies are our DFT code's too, as the chemical potentials are. The structures, the spins, the orbitals that decide which states count, the changes in the larger supercell and the relaxation that follows a capture are VASP's. So are r²SCAN's own gap and band edges above, and the energy by which the perfect crystal traps a carrier, which therefore compares only roughly with the energies here.", "With r²SCAN, VASP also relaxed the states that are stable or nearly so in a larger supercell, of 144 atoms whose images lie 12.2 Å apart, and corrected them likewise. That changed their energies by +0.08 eV at +3, +0.08 eV at +2, +0.03 eV at +1, +0.03 eV at 0, −0.01 eV at 0 with the hole trapped and +0.02 eV at −1. The results include those changes, while the structures, the relaxation that follows a capture and any other state's energy are the first cell's. Counting from the valence-band top, the first cell alone gave (+3/+2) at 0.27 eV; (+2/−1) at 1.00 eV. Not all of that is settled.", "At a charge of −1, it has 6 O at 1.91 Å, where Ti had 6 O at 1.93 to 1.99 Å. At a charge of +2, with one unpaired electron and 84% of the atoms' spin on two O, it has 5 O at 1.75 to 1.89 Å, where Ti had 6 O at 1.93 to 1.99 Å, and lies 0.5 Å off the site, and one O atom has moved 1.3 Å off its site. At a charge of +3, it has 5 O at 1.72 to 1.96 Å, where Ti had 6 O at 1.93 to 1.99 Å, and lies 0.5 Å off the site, and one O atom has moved 1.3 Å off its site.", "At a charge of +1 it or the atoms near it can rearrange, but the best such structure that was found misses being stable by 0.41 eV where it comes nearest: it has 6 O at 1.80 to 1.92 Å, where Ti had 6 O at 1.93 to 1.99 Å.", "The following capture's numbers are only for information, and aren't settled, since one of its two states is never stable. At a charge of 0 the defect can capture an electron from the conduction-band bottom, which frees 2.96 eV. The atoms then move, by 1.7 amu^½ Å in mass-weighted distance, and give 1.10 eV to phonons, so the emission peaks at 1.87 eV. Of that relaxation, 0.29 eV is the correction for the cell's size, mostly for the ions' polarisation beyond it. The motion and its forces are only those within the cell. By the forces that set off that motion, the phonons' mean energy is 62 meV, and so the Huang–Rhys factor is 18. That makes the band 0.61 eV wide at half its height in the cold, and 0.67 eV at 300 K. The two states' parabolas cross 0.80 eV up, which is the classical barrier to capture without light. Any error in HSE06's gap passes into these energies. This capture is at the level (0/−1), 0.67 eV above the valence-band top and 2.96 eV below the conduction-band bottom. That isn't among the levels above, since the state at a charge of 0 misses being stable by 0.31 eV where it comes nearest. In that state the hole traps itself. 67% of its orbital is on one O. The O's 2 bonds to Ti, of 1.87 to 2.00 Å, lengthen by between 0.17 and 0.23 Å, and its bond to Al, of 1.91 Å, shortens by 0.01 Å.", "That near the valence-band top, and at so high a charge, (+3/+2) may not lie in the gap at all, given the error of the correction for the cell's size.", "The closed shell at a charge of +1 came out unstable beside a stable open one, from whose structure it wasn't started. So a lower form or spin of it may have been missed, and its energy and levels aren't settled.", "These numbers aren't settled, and are only for information. The charges that came out stable are +3, +2 and −1. With the Fermi level at the valence-band top, the formation energy came out at 1.20 eV at a charge of +1. Counted from the valence-band top, the runs put the level (+2/−1) at 0.98 eV.", "With the Fermi level at the valence-band top, the formation energy is 2.07 eV at a charge of 0. By these runs that charge is never stable.", "O₂ is taken as no richer than at 1000 K and 1 bar, and all else is at 0 K. With the Fermi level less than 0.16 eV above the valence-band top, or less than 0.89 eV below the conduction-band bottom, its energy is below zero, so it would form until it had pushed the Fermi level back.", "The level (+3/+2) lies inside r²SCAN's own valence band, and would leave the gap if it moved with that edge to HSE06's. By this method, the last hole at a charge of +3 is bound hardly more deeply, if at all, than one that traps itself in the perfect crystal, which gains 0.35 eV with its self-interaction avoided. So it may belong or pass to the host, and that charge may not be stable. This Al has no valence electron left to give once the defect's charge is −1, so at +3 the further holes are on the host's atoms, some of which may have formed a new bond. Only the nearest neighbours are listed, so longer bonds may be left out. In such a compound of Ti, HSE06's gap may be too wide as well as too narrow, and the levels' depths err with it. The edges' error also passes into the formation energies of charged states, and of those with a shallow or localised carrier."]}, "run_times": {"this_property": ["Our DFT code, r²SCAN single point, 8 runs: from 3 s (6 atoms, 147 k-points) to 36 s (72 atoms, 1 k-point) on 4 vCPUs, summing to 2.8 min.", "Our DFT code, HSE06 single point with band energies (6 atoms, 147 k-points, bands at 5 k-points): 23 s on 16 vCPUs (AMD EPYC).", "Our DFT code, r²SCAN single point with band energies, 2 runs (6 atoms, 243 k-points): 7 s (bands at 4 k-points) and 7 s (bands at 22 k-points) on 4 vCPUs.", "Our DFT code, r²SCAN DFPT Γ-point phonons, permittivity and Born charges with their ground state (6 atoms, 200 k-points, further k-points of its own for the field's response): 23 s on 4 vCPUs (Intel Xeon).", "pydefect, finite-size charge corrections, 31 runs: 2 to 4 s each on 4 vCPUs, summing to 72 s.", "Its runs, timed or not, include those on the perfect crystal, and any on an element, but not those behind its hull of competing phases."]}}